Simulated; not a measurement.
{"formula": "CoPt(NH3)4(C2O4)2·4H2O", "space_group": "I222", "property": "orbital make-up of the electronic states", "method": {"name": "r²SCAN+U+rVV10 (U = 2.3 eV on Co), with Löwdin's projections of the states", "program": "our DFT code", "known_error": "In our tests on eleven compounds of Cr to Ni, VASP's U, which acts on other orbitals than our DFT code's, gave the d states 1 to 9 points more of the valence edge, in one made the lowest empty state another band's, and moved the d states' centre up by up to 0.4 eV and the anion's p down by up to 0.6 in the five where those were compared, while another choice of orbitals often changes a share by 10 to 60% of itself."}, "notes": ["Our DFT code projects the states on free atoms' orbitals, made orthogonal by Löwdin's method, and our own script averages over energy, so counts and shares are approximate.", "A shell's centre is the mean energy of the middle 80% of its filled states, over all its element's atoms, and its marks are the means around their 10% and 90% points. Its count includes its share of the bonds, so a formally empty shell has one too.", "Energies are from the valence-band top, and states are counted down to −12 eV. A shell may have gaps between its marks, so its centre is a mean and needn't be a level. Weight in a distant band can pull a mark far out, and the centre too.", "The U lowers the filled states of the shell that it acts on and raises the empty ones, so these figures depend on its size.", "The shares of the highest filled and the lowest empty state are means over any states that are degenerate with them. Those within 0.3 eV can differ, since a flatter band nearby can outweigh that state.", "The rest of the states lies in shells that aren't named, such as most elements' outer s, or in no orbital, as between the atoms. Most metals' empty p shells aren't projected on, so their neighbours' counts and shares take in part of that weight.", "These states are calculated without spin–orbit coupling, which would split Pt 5d.", "The remaining notes are on the crystal's structure and ground state.", "In our tests on oxides, the gap in r²SCAN with a U missed measured ones by 0.5 eV on average, and was about as often too wide as too narrow.", "With spin–orbit coupling a gap in r²SCAN+U+rVV10 is usually too narrow, so it needn't be nearer the real one than the gap without.", "r²SCAN+U+rVV10 can choose the wrong magnetic order, or give one to a crystal that really has none."], "caution": "Some of these results are doubtful; see the notes after them.", "values": {"filled_shells": {"N 2p": {"electrons_per_atom": 4.3, "centre_eV": -6.03, "lower_mark_eV": -7.7, "upper_mark_eV": -3.0}, "H 1s": {"electrons_per_atom": 0.4, "centre_eV": -7.33, "lower_mark_eV": -8.7, "upper_mark_eV": -4.7}, "Co 3d": {"electrons_per_atom": 7.2, "centre_eV": -1.88, "lower_mark_eV": -5.1, "upper_mark_eV": -0.1}, "Pt 5d": {"electrons_per_atom": 8.6, "centre_eV": -0.88, "lower_mark_eV": -5.6, "upper_mark_eV": -0.1}, "C 2p": {"electrons_per_atom": 1.9, "centre_eV": -6.73, "lower_mark_eV": -11.0, "upper_mark_eV": -3.1}, "O 2p": {"electrons_per_atom": 4.8, "centre_eV": -4.03, "lower_mark_eV": -8.1, "upper_mark_eV": -1.2}}, "shares_within_0.3_eV_of_the_valence_band_top_percent": {"Pt 5d": 39, "Co 3d": 30, "O 2p": 21, "N 2p": 2, "C 2p": 1, "H 1s": 1, "the rest": 7}, "shares_within_0.3_eV_of_the_conduction_band_bottom_percent": {"O 2p": 46, "C 2p": 46, "H 1s": 2, "N 2p": 1, "the rest": 5}, "shares_of_the_highest_filled_state_percent": {"O 2p": 68, "Co 3d": 25, "Pt 5d": 5, "N 2p": 1, "the rest": 1}, "shares_of_the_lowest_empty_state_percent": {"C 2p": 45, "O 2p": 45, "H 1s": 3, "the rest": 6}, "other_spins_edge_below_the_valence_band_top_eV": 0.02, "other_spins_edge_above_the_conduction_band_bottom_eV": 0.01, "top_and_bottom_have_opposite_spins": false}, "structure": {"cell": {"a": 7.085, "b": 7.077, "c": 15.076}, "sites": [["N", "8k", 0.2074, 0.0025, 0.405], ["H", "8k", 0.0056, 0.3895, 0.3138], ["H", "8k", 0.1395, 0.4983, 0.5541], ["H", "8k", 0.1491, 0.0182, 0.3434], ["H", "8k", 0.2007, 0.387, 0.9125], ["H", "8k", 0.2124, 0.3821, 0.0959], ["Co", "2a", 0, 0, 0], ["Pt", "2c", 0, 0, 0.5], ["C", "8k", 0.0061, 0.11, 0.1821], ["O", "4e", 0.2834, 0, 0], ["O", "4j", 0, 0.5, 0.3533], ["O", "8k", 0.0039, 0.1899, 0.1068], ["O", "8k", 0.0176, 0.1884, 0.2555]], "relaxed_in": "r²SCAN+U+rVV10 (U = 2.3 eV on Co)", "starting_structure": "a calculated one from the Open Quantum Materials Database"}, "ground_state": {"method": "r²SCAN+U+rVV10", "program": "our DFT code", "energy_above_hull_meV_per_atom": 47, "magnetic_order": "ferromagnetic", "kind_of_order_is_decided_in_this_method": false}, "notes_on_the_results": {"notes": ["What a shell has below the lowest energy that is counted, as in the 2s bands of N, O and F, is left out, so its count can be short. That limit may run through a band here, so the marks and centres of C 2p may depend on it.", "The remaining notes are on the crystal's structure and ground state.", "The magnetic order is undecided, since the lowest states are too close to rank with confidence. The spins lie 7.1 Å or more apart and hardly couple, so they would be paramagnetic at all but the lowest temperatures.", "The electrons with a U may settle in several states, and this is the lowest that a search found in this cell."]}, "run_times": {"this_property": ["Our DFT code, r²SCAN+U+rVV10 single point with density of states (42 atoms, 4×4×4 k-mesh, 9×9×9 k-mesh for the density of states, spin-polarised): 3.5 min on 16 vCPUs (AMD EPYC)."]}}